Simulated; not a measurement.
{"formula": "CaPd6Ag5", "space_group": "Immm", "property": "relaxed structure and formation energy", "method": {"name": "r²SCAN", "program": "dft", "known_error": "On alloys and other crystals with few anions or none in our tests, it missed measured formation enthalpies by 0.05 eV per atom and volumes by 1.5% on average. Its competing phases and elements may have used any of our builds. Put on one zero, their energies agreed within 0.13 meV per atom in nine of ten, but about one magnetic run in fifty ended in another state."}, "notes": ["A learned potential took the relaxation's first steps, and DFT finished it. No distortion of lower symmetry was looked for, except any that an order of spins or orbitals brings, so the crystal may be unstable against one.", "The hull is built from a list of measured and predicted phases of these elements, in the same method. Most of those were relaxed by a learned potential and then loosely by DFT, which in a few left the potential's cell as it was.", "In our tests the cohesive energies of 22 transition metals missed by 0.4 eV per atom on average, and a compound carries its elements' errors in proportion.", "The states at the Fermi level are averaged over about 0.1 eV.", "A label such as Pd1 counts that element's sites, in the structure's order.", "The formation energy is relative to fcc Ca, fcc Pd (ferromagnetic in r²SCAN, unlike the real metal; the moments lower that metal by about 10 meV per Pd atom) and fcc Ag.", "Our list of phases has no other structure of this formula, so none was compared."], "values": {"formation_energy_eV_per_atom": -0.199, "energy_above_hull_meV_per_atom": 42, "cohesive_energy_eV_per_atom": 3.62, "band_gap_eV": 0.0, "states_at_fermi_level_per_eV_per_atom": 0.36, "unenhanced_sommerfeld_coefficient_mJ_per_K2_per_mol_of_atoms": 0.85, "density_g_per_cm3": 10.16, "volume_Å3_per_atom": 16.59, "magnetic_order": "none", "dimensions_of_bonding": 3, "is_polar": false, "nearest_neighbours_Å": {"Pd–Ag": 2.77, "Ca–Pd": 2.86}, "neighbours": {"Ca": "8 Pd (4 at 2.86 and 4 at 2.88 Å) and 4 Ag at 2.95 Å [cuboctahedron]", "Pd1": "6 Ag (4 at 2.81 and 2 at 2.91 Å), 2 Ca at 2.88 Å and 4 Pd at 2.93 Å [cuboctahedron]", "Pd2": "7 Ag at 2.77 to 2.85 Å, 1 Ca at 2.86 Å and 4 Pd (2 at 2.89 and 2 at 2.93 Å) [cuboctahedron]", "Ag1": "8 Pd (4 at 2.81 and 4 at 2.84 Å) and 4 Ag at 2.92 Å [cuboctahedron]", "Ag2": "8 Pd (2 at 2.81 and 6 at 2.83 Å) and 4 Ag (2 at 2.87 and 2 at 2.92 Å) [cuboctahedron]", "Ag3": "8 Pd (2 at 2.77, 4 at 2.85 and 2 at 2.91 Å), 2 Ag at 2.87 Å and 2 Ca at 2.95 Å [cuboctahedron]"}, "lowest_mixture_of_other_formulas": [{"formula": "Pd4Ag5", "space_group": "C2/m", "share_of_atoms": 0.429, "formation_energy_eV_per_atom": -0.076, "structure_is_from": "Alexandria"}, {"formula": "CaPd3", "space_group": "R-3m", "share_of_atoms": 0.333, "formation_energy_eV_per_atom": -0.571, "structure_is_by_analogy": true}, {"formula": "PdAg3", "space_group": "P4/mmm", "share_of_atoms": 0.238, "formation_energy_eV_per_atom": -0.075, "structure_is_by_analogy": true}], "energy_above_that_mixture_meV_per_atom": 42}, "structure": {"cell": {"a": 4.132, "b": 7.812, "c": 12.335}, "sites": [["Ca", "2a", 0, 0, 0], ["Pd", "4h", 0, 0.244, 0.5], ["Pd", "8l", 0, 0.252, 0.1683], ["Ag", "2d", 0.5, 0, 0.5], ["Ag", "4i", 0, 0, 0.3329], ["Ag", "4j", 0.5, 0, 0.1711]], "relaxed_in": "r²SCAN", "before_relaxation": {"source": "a calculated one from the Alexandria database", "space_group": "Immm", "cell": {"a": 4.182, "b": 7.931, "c": 12.381}, "sites": [["Ca", "2a", 0, 0, 0], ["Pd", "4h", 0, 0.2444, 0.5], ["Pd", "8l", 0, 0.2521, 0.1682], ["Ag", "2d", 0.5, 0, 0.5], ["Ag", "4i", 0, 0, 0.3331], ["Ag", "4j", 0.5, 0, 0.171]]}}, "notes_on_the_results": {"notes": ["No lower state came from starting with parallel spins."]}, "run_times": {"relaxation_and_ground_state": ["The learned potential PET-MAD, first guess at the structure, which DFT may not use (12 atoms): 15 s on 4 vCPUs (Intel Xeon).", "r²SCAN single point, 5 runs (12 atoms): from 17 s (189 k-points, light settings) to 46 s (189 k-points, spin-polarised, light settings) on 4 vCPUs (Intel Xeon), summing to 2.9 min.", "r²SCAN relaxation, 2 runs (12 atoms): 10 s (225 k-points, 5 steps) and 23 s (432 k-points, 4 steps) on 16 vCPUs.", "r²SCAN single point with band energies (12 atoms, 288 k-points, bands at 193 k-points): 21 s on 16 vCPUs (AMD EPYC).", "Together these used 27 vCPU-minutes."]}}